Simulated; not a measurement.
{"formula": "BaSm2PtO5", "space_group": "P4/mbm", "property": "point defect", "of": {"defect": "La on Ba's site"}, "method": {"name": "r²SCAN supercell at one k-point, searched from several starting structures in PBEsol, relaxed in VASP, given its energies by single points in our DFT code, corrected for its size, and set against HSE06's band edges", "program": "VASP 6.6.1 for the supercells' structures, with our DFT code for their energies, our DFT code for the band edges and the permittivity, and pydefect 0.10.1 for the correction", "known_error": "Twenty donors' levels were 0.15 eV from measured ones on average, but the seven deeper than 0.1 eV were 0.4 off and the worst 1.4; formation energies were 0.5 eV off for Schottky and Frenkel pairs, nearly all in halides, and a like calculation of neutral oxygen vacancies was 0.8 eV off. All those tests but the oxygen vacancies' had VASP's energies for the supercells, and not our DFT code's. The cells weren't relaxed again in our DFT code, which would usually change the energies only slightly."}, "notes": ["Charges from +1 to −1 were calculated, in a supercell of 72 atoms whose images lie 11.1 Å apart. There, at one mean-value k-point, away from Γ, VASP relaxed twelve defect structures with PBEsol, and then, with r²SCAN, the best at each charge that the defect held. A relaxation stops, often at its first step in the second functional, once it is predicted to gain under 4 meV more in the first or 8 meV in the second, and that gain is counted. One that runs out of steps may have up to 50 meV left. The size correction (after Kumagai and Oba) uses a static permittivity of 23 to 24 by axis.", "Where La has a partly filled d or f shell, its levels are less sure, since r²SCAN misplaces such a shell.", "This La has its usual valence at a charge of +1, so at −1 the last electrons may be trapped on the host's atoms beside it. Only the nearest neighbours are listed, so longer bonds may be left out. In such a compound of Pt, HSE06's gap may be too wide as well as too narrow, and the levels' depths err with it. The edges' error also passes into the formation energies of charged states, and of those with a shallow or localised carrier.", "The remaining notes are on the crystal's structure and ground state.", "Sm is calculated as trivalent, with its 4f electrons held in the core, so their moment and levels are left out. Its PAW file is pslibrary's, regenerated with an added f projector that was set by agreement with VASP.", "Sm's empty 4f level may really lie below the conduction band, and narrow the gap.", "The gap in r²SCAN is usually too narrow, unless a real 4f level lies inside it.", "With spin–orbit coupling a gap in r²SCAN is usually too narrow, so it needn't be nearer the real one than the gap without.", "The ground state's values with spin–orbit coupling are our DFT code's without it, plus the changes that VASP finds in r²SCAN, since our DFT code can't add it with our PAW files that hold 4f electrons in the core."], "caution": "Some of these results are doubtful; see the notes after them.", "values": {"host_band_gap_eV": 3.9, "stable_charges": [1, -1], "further_charges_may_be_stable": true, "transition_levels": [{"charges": "+1/-1", "above_valence_band_eV": 2.95, "below_conduction_band_eV": 0.95}], "formation_energy_with_fermi_level_at_valence_band_top_eV": {"+1": -0.27, "-1": 5.62}, "formation_energy_with_fermi_level_in_mid_gap_eV": 1.68, "growth_for_these_energies": {"favours_the_defect": "most", "chemical_potentials_from_elements_at_0_K_eV": {"La": -7.06, "Ba": -4.71}, "in_equilibrium_with": ["elemental Pt", "solid Sm₂O₃ from the Materials Project", "solid La₂Pt₂O₅ (structure by analogy)", "solid BaLa₂PtO₅ from the Materials Project"]}}, "structure": {"cell": {"a": 6.683, "c": 5.915}, "sites": [["Ba", "2a", 0, 0, 0], ["Sm", "4h", 0.1734, 0.6734, 0.5], ["Pt", "2d", 0, 0.5, 0], ["O", "2b", 0, 0, 0.5], ["O", "8k", 0.3603, 0.8603, 0.256]], "relaxed_in": "r²SCAN", "starting_structure": "a measured one from the Crystallography Open Database"}, "ground_state": {"method": "r²SCAN", "program": "our DFT code", "energy_above_hull_meV_per_atom": 0, "magnetic_order_without_4f_moments": "none"}, "notes_on_the_results": {"notes": ["Aligned by the mean electrostatic potential, HSE06's valence-band top lies 0.82 eV below r²SCAN's, and its conduction-band bottom 0.17 eV above r²SCAN's, whose gap is 2.91 eV with the supercell's settings. These values leave out spin–orbit coupling, which narrows the ground state's gap by 0.14 eV. The 4f electrons of Sm are held in the core, so any band edge, level or trapping that they would bring is left out. Unless it is said below, a deep level stays put while those edges move, so its depth changes by that edge's shift.", "The formation energies and levels are from single points in our DFT code with r²SCAN, at the same k-point, on the structures that VASP relaxed: the perfect cell's and the defect's at charges of +1, 0 and −1, and also as the trapped electron distorts it. The elements' energies are our DFT code's too, as the chemical potentials are. The structures, the spins, the orbitals that decide which states count and the relaxation that follows a capture are VASP's. So are r²SCAN's own gap and band edges above. Our DFT code holds the 4f electrons of Sm in the core too, with an f projector that was set by agreement with VASP.", "The level (+1/−1) takes more than one electron at once, but there the charge 0 lies 0.03 eV higher with its electron self-trapped (and its self-interaction taken out), so near that a negative U isn't shown.", "At a charge of +1, it has 5 O at 2.43 to 2.55 Å and 4 Pt at 3.32 Å, where Ba had 10 O at 2.96 to 2.99 Å and 4 Pt at 3.34 Å (of which 5 O are now 3.27 to 3.46 Å away), and lies 0.4 Å off the site. At a charge of −1, it has 7 O at 2.27 to 3.12 Å and 2 Pt at 3.27 to 3.35 Å, where Ba had 10 O at 2.96 to 2.99 Å and 4 Pt at 3.34 Å (of which 2 Pt are now 3.73 Å away and 3 O are now 3.17 to 3.47 Å away), and lies 0.5 Å off the site, and one Pt atom has moved 1.1 Å away from the defect's site.", "The following capture's numbers are only for information, and aren't settled, since one of its two states is never stable. At a charge of 0 the defect can capture a hole from the valence-band top, which frees 2.98 eV. The atoms then move, by 2.4 amu^½ Å in mass-weighted distance, and give 1.07 eV to phonons, so the emission peaks at 1.90 eV. Of that relaxation, 0.24 eV is the correction for the cell's size, mostly for the ions' polarisation beyond it. The motion and its forces are only those within the cell. By the forces that set off that motion, the phonons' mean energy is 69 meV, and so the Huang–Rhys factor is 15. That makes the band 0.64 eV wide at half its height in the cold, and 0.69 eV at 300 K. The two states' parabolas cross 0.85 eV up, which is the classical barrier to capture without light. Any error in HSE06's gap passes into these energies. This capture is at the level (+1/0), 2.98 eV above the valence-band top and 0.92 eV below the conduction-band bottom. That isn't among the levels above, since the state at a charge of 0 misses being stable by 0.03 eV where it comes nearest. In that state the electron traps itself. 56% of its orbital is on one Pt, with 32% in all on four O nearby. The Pt's 4 bonds to O, of 2.01 Å, lengthen by 0.12 Å. Stiff modes rule the phonons' mean energy, so the Huang–Rhys factor is a lower bound. The hole is taken from its band's edge, though by this method it first traps itself in this crystal, by 0.41 eV, which would lower the zero-phonon line by as much. In our tests in GaN, this method's emission peaks were 0.15 to 0.9 eV too low.", "With the Fermi level at the valence-band top, the formation energy is 2.70 eV at a charge of 0. By these runs that charge is never stable.", "O₂ is taken as no richer than at 1000 K and 1 bar, and all else is at 0 K. With the Fermi level less than 0.27 eV above the valence-band top its energy is below zero, so it would form until it had pushed the Fermi level back.", "The remaining notes are on the crystal's structure and ground state.", "The ground state's band edges weren't searched for again with spin–orbit coupling, so its gap with that may be too wide."]}, "run_times": {"this_property": ["Our DFT code, r²SCAN single point (18 atoms, 36 k-points): 8 s on 4 vCPUs (AMD EPYC).", "Our DFT code, HSE06 single point with band energies (18 atoms, 36 k-points, bands at 3 k-points): 2.1 min on 16 vCPUs (AMD EPYC).", "Our DFT code, r²SCAN single point with band energies (18 atoms, 5×5×5 k-mesh, bands at 4 k-points): 15 s on 4 vCPUs (AMD EPYC).", "Our DFT code, r²SCAN DFPT Γ-point phonons, permittivity and Born charges with their ground state (18 atoms, 36 k-points, 128-point k-mesh for the field's response in a reduced basis): 4.1 min on 16 vCPUs (AMD EPYC).", "pydefect, finite-size charge corrections, 18 runs: 2 to 3 s each on 4 vCPUs, summing to 43 s.", "Our DFT code, r²SCAN single point, 5 runs (72 atoms, 1 k-point): from 8 s (charged cell) to 72 s (spin-polarised) on 16 vCPUs (Intel Xeon), summing to 3.0 min.", "Our DFT code, r²SCAN single point with band energies (18 atoms, 5×5×5 k-mesh, bands at 14 k-points): 32 s on 16 vCPUs (Intel Xeon).", "Its runs, timed or not, include those on the perfect crystal, and any on an element, but not those behind its hull of competing phases."]}}